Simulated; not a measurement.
{"formula": "Mg4Rh3Cu", "space_group": "I4/mmm", "property": "orbital make-up of the electronic states", "method": {"name": "r²SCAN, with Löwdin's projections of the states", "program": "our DFT code", "known_error": "In our tests on 61 crystals, our DFT code and VASP agreed within 0.05 eV on a centre and 1 point on a share nine times in ten, but another choice of orbitals often changes a share by 10 to 60% of itself, and typically moves a centre by 0.1 eV, or by 0.3 for an early metal's d and 0.7 for a metal's p."}, "notes": ["Our DFT code projects the states on free atoms' orbitals, made orthogonal by Löwdin's method, and our own script averages over energy, so counts and shares are approximate.", "A shell's centre is the mean energy of the middle 80% of its filled states, over all its element's atoms, and its marks are the means around their 10% and 90% points. Its count includes its share of the bonds, so a formally empty shell has one too.", "Energies are from the Fermi level, and states are counted down to −12 eV. A shell may have gaps between its marks, so its centre is a mean and needn't be a level. Weight in a distant band can pull a mark far out, and the centre too.", "Densities of states are of both spins, and are converged to about 5%, except beside narrow peaks and in dips. Those at the Fermi level are averaged over about 0.1 eV, so beside a steep edge they take in its tail."], "caution": "Some of these results are doubtful; see the notes after them.", "structure": {"cell": {"a": 4.377, "c": 12.322}, "sites": [["Mg", "8g", 0, 0.5, 0.1276], ["Rh", "2a", 0, 0, 0], ["Rh", "4e", 0, 0, 0.2508], ["Cu", "2b", 0, 0, 0.5]], "relaxed_in": "r²SCAN", "starting_structure": "a calculated one from the Alexandria database"}, "values": {"filled_shells": {"Rh 4d": {"electrons_per_atom": 8.9, "centre_eV": -1.86, "lower_mark_eV": -3.4, "upper_mark_eV": -0.7}, "Cu 3d": {"electrons_per_atom": 9.8, "centre_eV": -3.0, "lower_mark_eV": -3.6, "upper_mark_eV": -2.1}}, "states_at_the_fermi_level_per_eV_per_atom": 0.31, "mean_states_per_eV_per_atom_in_ranges_from_the_fermi_level": {"−1.5 to 0 eV": 1.09, "−0.3 to 0 eV": 0.35, "0 to 0.3 eV": 0.28, "0 to 1.5 eV": 0.29}, "shares_at_the_fermi_level_percent": {"Rh 4d": 45, "Cu 3d": 2, "the rest": 54}, "states_at_the_fermi_level_per_eV_per_atom_of_its_element": {"Rh 4d": 0.36, "Cu 3d": 0.043}}, "ground_state": {"method": "r²SCAN", "program": "our DFT code", "energy_above_hull_meV_per_atom": 2, "magnetic_order": "none"}, "notes_on_the_results": {"notes": ["Within 1.5 eV of the Fermi level the density of states, per eV and atom and averaged over about 0.1 eV, is highest (2.08) at −1.05 eV. It stays above half of that from −2.12 to −0.73 eV, which reaches beyond those 1.5 eV. Within 1.5 eV of the Fermi level it is lowest (0.22) at +0.65 eV.", "The rest of the states lies in shells that aren't named, such as most elements' outer s, or in no orbital, as between the atoms. At the Fermi level it is so large that the named shells are a poor description. Most metals' empty p shells aren't projected on, so their neighbours' counts and shares take in part of that weight."]}, "run_times": {"this_property": ["Our DFT code, r²SCAN single point with density of states (8 atoms, 9×9×9 k-mesh, 16×16×16 k-mesh for the density of states): 16 s on 16 vCPUs (AMD EPYC)."]}}